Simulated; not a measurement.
{"formula": "Fr2KAt3", "space_group": "P-3m1", "property": "refractive index and optical absorption", "method": {"name": "r²SCAN with spin–orbit coupling, by independent particles, with the shift that would give HSE06's gap without the coupling, and without excitons, local fields or phonons", "program": "dft", "known_error": "In our tests it missed 15 measured gaps of compounds of Tl, Pb or Bi by 0.4 eV on average, mostly too low, and eight refractive indices were 4% too high."}, "notes": ["Each transition is smeared by 0.1 eV, which limits how well an onset is placed.", "The onsets rest on HSE06's gap, which is too narrow in such halides, and leave out excitons, which lower a real edge and so take back part of that error. In our tests on five, that gap lay from 1.5 eV under the measured edge of absorption to 0.3 above it.", "The remaining notes are on the crystal's structure and ground state.", "Nearly all the compounds of At and Fr from which the hull is built are copies of like elements' compounds, so a missing competing phase is likelier than usual.", "Spin–orbit coupling, left out unless a result names it, is strong in At. In our r²SCAN tests it raised four astatides' formation energies by 0.2 eV per At atom, lowered KAtF₄'s by as much, and narrowed the astatides' gaps by up to 0.9 eV.", "The gap in r²SCAN+rVV10 is typically 20 to 30% too narrow, by our tests.", "With spin–orbit coupling a gap in r²SCAN+rVV10 is usually too narrow, so it needn't be nearer the real one than the gap without."], "values": {"refractive_index_at_long_wavelengths": 1.84, "electronic_permittivity": 3.4, "refractive_index_at_589_nm": 1.93, "refractive_index_at_589_nm_by_polarisation": {"across c": 1.92, "along c": 1.94}, "birefringence_at_long_wavelengths": 0.013, "birefringence_at_589_nm": 0.017, "abbe_number": 12, "onset_of_direct_absorption_at_1_per_μm_eV": 2.95, "onset_above_band_gap_eV": 0.03, "onset_of_direct_absorption_at_10_per_μm_eV": 4.1, "direct_absorption_at_589_nm_per_μm": 0, "efficiency_of_an_ideal_solar_cell_0.5_μm_thick_by_direct_absorption_percent": 5.0}, "structure": {"cell": {"a": 5.399, "c": 13.586}, "sites": [["Fr", "2d", "1/3", "2/3", 0.32], ["K", "1a", 0, 0, 0], ["At", "1b", 0, 0, 0.5], ["At", "2d", "1/3", "2/3", 0.8605]], "relaxed_in": "r²SCAN+rVV10", "starting_structure": "a guess, made by putting other elements into another crystal's structure, with its cell estimated from like compounds, by learned potentials and a fit to DFT's volumes"}, "ground_state": {"method": "r²SCAN+rVV10", "program": "dft", "energy_above_hull_meV_per_atom": 46, "magnetic_order": "none"}, "notes_on_the_results": {"notes": ["Every transition is moved up by 0.33 eV, which without the coupling would make the least direct gap 3.75 eV, as in HSE06. The coupling narrows r²SCAN's least direct gap by 0.83 eV, to 2.59 eV, which the shift makes 2.92 eV. It narrows r²SCAN's band gap by 0.83 eV, and the same change turns the 3.75 eV in HSE06 into 2.92 eV.", "The polarisations' onsets lie close together: their spread, from where one reaches 1 per μm to where all do, is 0.03 eV.", "Up to 10 eV, the mean ε₂, smoothed by 0.1 eV, has peaks of 4.0 at 5.5 eV and 4.1 at 7.3 eV.", "Sunlight (AM1.5G) offers 2.3 mA/cm² above the band gap of 2.92 eV, of which a film 500 nm thick on a mirror, with no reflection at its front, absorbs 2.1. With only the radiative loss of a perfect absorber with that gap, a film's efficiency would be 5.0%.", "Without the coupling, by the same functional and shift, absorption would reach 1 per μm at 3.77 eV, which is 0.02 eV above its band gap of 3.75 eV; the index at 589 nm would be 1.86; the Abbe number would be 19.5; a film's efficiency would be 0.3%."]}, "run_times": {"this_property": ["r²SCAN single point, 2 runs (6 atoms): 9 s (36 k-points) and 25 s (144 k-points) on 4 vCPUs (Intel Xeon).", "r²SCAN single point with band energies, 2 runs (6 atoms, 36 k-points): 15 s (bands at 4 k-points) and 36 s (bands at 48 k-points) on 4 vCPUs (Intel Xeon).", "HSE06 single point with band energies (6 atoms, 36 k-points, bands at 3 k-points): 29 s on 32 vCPUs (Intel Xeon).", "r²SCAN+SOC single point with band energies (6 atoms, 36 k-points, with a search for the band edges over many further k-points): 1.8 min on 16 vCPUs (Intel Xeon).", "r²SCAN+SOC single point with independent-particle optics (6 atoms, 50 k-points, 3,200-point k-mesh for the optics, 110 empty bands): 44 min on 32 vCPUs (Intel Xeon).", "r²SCAN single point with independent-particle optics (6 atoms, 50 k-points, 3,200-point k-mesh for the optics, 55 empty bands): 3.3 min on 16 vCPUs (Intel Xeon).", "r²SCAN single point with independent-particle optics (6 atoms, 54 k-points, 55 empty bands, k·p interpolation between the k-points): 12 min on 4 vCPUs (Intel Xeon).", "Together these used 26 vCPU-hours."]}}